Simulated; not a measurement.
{"series": "Core levels after a step on bare hexagonal La₂O₃(0001): HfL₄ dissociates at its bond to L", "what_changes": "the ligand L", "about": "These values are gathered from the members' own records, and the series may have further members that aren't given here. A pair of members is compared in the methods that have both. The methods disagree on it if two put it in opposite orders, each by more than any stated margin, and it's otherwise too close to tell if one is within that margin. Signs are counted likewise. A percentage is null where the mean size is within the margin. Agreement between methods doesn't show that they're right.", "quantities": [{"quantity": "Hf 4f7/2 binding energy from the clean face's vacuum level, in eV", "methods_and_checks": ["Plane-wave PAW DFT in VASP 6.6.1, as the difference of total energies with and without a core hole, corrected on a surface for the hole's periodic images. Each functional takes the same structure, which r²SCAN+rVV10 in our DFT code relaxed, mostly from a learned potential's proposal. Each element's binding energies are tied to one measured line, so the functionals' agreement on their size shows little, and it's their changes between members that test them. The runs have a frozen core, and on our test molecules r²SCAN's 2p shifts of Al, Si, P and S were on average 6 to 7% larger than all-electron PySCF's, by up to 0.6 eV, and some metals' were off by as large a share or more. A small shift whose initial- and final-state parts nearly cancel can be off by a larger one. A member with unlike atoms of an element gives the sort that its note names. Unless the quantity names an element, that atom can be of another element from one member to the next, as the one that binds comes first. Outside metals each face has its own zero, its vacuum level, so a change of binding energy between faces includes that of their potentials, and spectra wouldn't show it as it stands. Members can differ in their site and coverage, and their own records have the known errors."], "members": [{"member": "Cl", "note": "4f7/2 of Hf in Cl3Hf, bonded to 3 Cl, and to 2 O of the surface; its own record has a doubt; its sort is unchecked against measurements. Its energy was slow to settle, as La₂O₃'s is without a hole too.", "r²SCAN": 20.8, "HSE06": 20.85, "PBEsol": 20.46}, {"member": "NMe₂", "note": "4f7/2 of Hf in C6H18HfN3, bonded to 3 N, and to 2 O of the surface; its own record has a doubt; its sort is unchecked against measurements. Its energy was slow to settle, as La₂O₃'s is without a hole too.", "r²SCAN": 19.25, "HSE06": 19.18, "PBEsol": 18.97}], "agreement": {"margin": 0.1, "all methods": {"on_each_member's_sign": {"agree": 2, "disagree": 0}, "on_each_pair's_order": {"agree": 1, "disagree": 0}}, "HSE06 against r²SCAN": {"on_each_member's_sign": {"agree": 2, "disagree": 0}, "on_each_pair's_order": {"agree": 1, "disagree": 0}, "mean_difference": -0.01, "mean_absolute_difference_as_percent_of_the_mean_size": 0.3, "mean_absolute_difference_in_changes_between_members_as_percent_of_their_mean_size": 7.7}, "PBEsol against r²SCAN": {"on_each_member's_sign": {"agree": 2, "disagree": 0}, "on_each_pair's_order": {"agree": 1, "disagree": 0}, "mean_difference": -0.31, "mean_absolute_difference_as_percent_of_the_mean_size": 1.5, "mean_absolute_difference_in_changes_between_members_as_percent_of_their_mean_size": 3.9}}}, {"quantity": "shift from the substrate's own line, of a surface atom that the species has changed, in eV", "methods_and_checks": ["Plane-wave PAW DFT in VASP 6.6.1, as the difference of total energies with and without a core hole, corrected on a surface for the hole's periodic images. Each functional takes the same structure, which r²SCAN+rVV10 in our DFT code relaxed, mostly from a learned potential's proposal. Each element's binding energies are tied to one measured line, so the functionals' agreement on their size shows little, and it's their changes between members that test them. The runs have a frozen core, and on our test molecules r²SCAN's 2p shifts of Al, Si, P and S were on average 6 to 7% larger than all-electron PySCF's, by up to 0.6 eV, and some metals' were off by as large a share or more. A small shift whose initial- and final-state parts nearly cancel can be off by a larger one. A member with unlike atoms of an element gives the sort that its note names. Unless the quantity names an element, that atom can be of another element from one member to the next, as the one that binds comes first. Outside metals each face has its own zero, its vacuum level, so a change of binding energy between faces includes that of their potentials, and spectra wouldn't show it as it stands. Members can differ in their site and coverage, and their own records have the known errors."], "members": [{"member": "Cl", "note": "1s of surface O bonded to 2 La, and to Hf of the species; its own record has a doubt; its sort is unchecked against measurements. Its energy was slow to settle, as La₂O₃'s is without a hole too.", "r²SCAN": 1.23, "HSE06": 1.29, "PBEsol": 1.05}, {"member": "NMe₂", "note": "1s of surface O bonded to 2 La, and to Hf of the species; its own record has a doubt; its sort is unchecked against measurements. Its energy was slow to settle, as La₂O₃'s is without a hole too.", "r²SCAN": 0.18, "HSE06": 0.19, "PBEsol": 0.11}], "agreement": {"margin": 0.1, "all methods": {"on_each_member's_sign": {"agree": 2, "disagree": 0}, "on_each_pair's_order": {"agree": 1, "disagree": 0}}, "HSE06 against r²SCAN": {"on_each_member's_sign": {"agree": 2, "disagree": 0}, "on_each_pair's_order": {"agree": 1, "disagree": 0}, "mean_difference": 0.035, "mean_absolute_difference_as_percent_of_the_mean_size": 5.0, "mean_absolute_difference_in_changes_between_members_as_percent_of_their_mean_size": 4.8}, "PBEsol against r²SCAN": {"on_each_member's_sign": {"agree": 2, "disagree": 0}, "on_each_pair's_order": {"agree": 1, "disagree": 0}, "mean_difference": -0.125, "mean_absolute_difference_as_percent_of_the_mean_size": 17.7, "mean_absolute_difference_in_changes_between_members_as_percent_of_their_mean_size": 10.5}}}]}